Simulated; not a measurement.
{"formula": "Sr2GdRuO6", "space_group": "P2_1/c", "property": "band gap and magnetic moments under pressure", "method": {"name": "r²SCAN, from cells of slightly less and more volume with the shape and atoms relaxed, at 0 K", "program": "dft", "known_error": "In our tests of r²SCAN on nine mostly stiff crystals without moments, the gap's dE/d ln V was on average 1.0 eV from the measured one and its dE/dP 7 meV per GPa, though a soft crystal's error per GPa can be many times that, and those tests say nothing of a magnet's slopes."}, "notes": ["The remaining notes are on the crystal's structure and ground state.", "r²SCAN can choose the wrong magnetic order, or give one to a crystal that really has none."], "caution": "Some of these results are doubtful; see the notes after them.", "values": {"gap_slope_with_pressure_meV_per_GPa": -6.7, "gap_slope_with_log_volume_eV": 0.98, "least_direct_gap_slope_with_log_volume_eV": 0.98, "log_moment_slope_with_log_volume": 0.07, "hydrostatic_bulk_modulus_GPa": 146}, "structure": {"cell": {"a": 5.792, "b": 5.852, "c": 10.013, "beta": 124.9}, "sites": [["Sr", "4e", 0.2596, 0.0374, 0.7507], ["Gd", "2a", 0, 0, 0], ["Ru", "2d", 0.5, 0, 0.5], ["O", "4e", 0.1922, 0.0203, 0.2689], ["O", "4e", 0.2713, 0.6959, 0.0397], ["O", "4e", 0.3498, 0.23, 0.0422]], "relaxed_in": "r²SCAN", "starting_structure": "a calculated one from the Materials Project"}, "ground_state": {"method": "r²SCAN", "program": "dft", "energy_above_hull_meV_per_atom": 0, "band_gap_eV": 1.08, "magnetic_order": "antiferromagnetic"}, "notes_on_the_results": {"notes": ["With 2% less and more volume (steps of 0.02 in ln V), and the shape and atoms relaxed, in the same magnetic order, the pressure changes by +3.06 and −2.80 GPa, which is a bulk modulus of 146 GPa. Each 1% of volume changes a by 0.32%, b by 0.34% and c by 0.33%, and the angles too.", "The r²SCAN gap changes by −20 meV when squeezed and by +19 meV when stretched, so dE/d ln V is 0.98 eV and dE/dP is −6.7 meV per GPa.", "The gap stays direct, so the least direct gap has nearly the same slope.", "The integral of the spin density's size, which is 1.00 μB per atom, changes by −0.14% when squeezed and by +0.13% when stretched, so d ln m/d ln V is 0.07.", "A slope of under 1 eV in the volume is within the method's error, so even its sign is unsure.", "The remaining notes are on the crystal's structure and ground state.", "In rougher runs, whose k-points may differ, another magnetic order has nearly the lowest one's energy, and a gap in r²SCAN that is about 0.4 eV wider.", "Without a U, the gap in r²SCAN of a compound with moments on an open d shell can be several times too narrow.", "The ground state leaves out spin–orbit coupling, which is strong on Ru, and can change or remove the moments, and with them the order and any gap."]}, "run_times": {"this_property": ["r²SCAN relaxation in a fixed cell, 9 runs (40 atoms, 90 k-points, spin-polarised): from 78 s (2 steps) to 2.6 min (4 steps) on 16 vCPUs (AMD EPYC), summing to 19 min.", "r²SCAN single point with band energies, 3 runs (40 atoms, 90 k-points, bands at 56 k-points, spin-polarised): 94 s to 2.5 min each on 16 vCPUs (AMD EPYC), summing to 5.7 min.", "Together these used 6.5 vCPU-hours."]}}